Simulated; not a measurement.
{"series": "cyclo[C(CHCH2)CCHCHCH]* → cyclo[C(CHCH2)CCCHCH]* + H*, on the clean faces of conductors", "what_changes": "the face", "about": "These values are gathered from the members' own records, and the series may have further members that aren't given here. A pair of members is compared in the methods that have both. The methods disagree on it if two put it in opposite orders, each by more than any stated margin, and it's otherwise too close to tell if one is within that margin. Signs are counted likewise. A percentage is null where the mean size is within the margin. Agreement between methods doesn't show that they're right.", "quantities": [{"quantity": "the reaction's energy, in eV", "methods_and_checks": ["Plane-wave PAW DFT. rev-vdW-DF2 made the structures and vibrations, from starts that learned potentials proposed, and r²SCAN+rVV10, optB88-vdW and RPBE are single points on those structures. optB88-vdW is close kin to rev-vdW-DF2, so their agreement shows little, and RPBE has no dispersion, so it binds large fragments too weakly. A star marks what is adsorbed. Each fragment is alone in its cell on a clean face, where a film that grows is crowded and rough. Energies are electronic, with no zero-point energy unless they say so. Against 9 binding energies of H, O and small molecules on Ru, Rh and Ir, derived from measurements, the mean absolute error was 0.33 eV (29% of the mean size) in rev-vdW-DF2, 0.49 (43%) in r²SCAN+rVV10, 0.33 (29%) in optB88-vdW and 0.29 (25%) in RPBE. In rev-vdW-DF2, all of them were too strong. RPBE's error is mostly that of NH₃ and two alkanes, which it binds too weakly or not at all. In rev-vdW-DF2, 7 differences between them of over 0.2 eV (0.61 on average) were 25% off, and 100% had the right sign. So rev-vdW-DF2 missed our pass mark (0.2 eV and 25%, with differences under 50% off and 85% right in sign). Trends between faces are barely tested. No measured case had a halogen, a precursor or a large ligand, or was on Mo or a compound."], "members": [{"member": "NiAl(100)", "rev-vdW-DF2": -0.04, "r²SCAN+rVV10": -0.07, "optB88-vdW": -0.07, "RPBE": 0.11}, {"member": "Ru(10-15)", "rev-vdW-DF2": 0.04, "r²SCAN+rVV10": 0.08, "optB88-vdW": -0.01, "RPBE": -0.18}], "agreement": {"margin": 0.05, "all methods but RPBE": {"on_each_member's_sign": {"agree": 0, "disagree": 0, "too_close_to_tell": 2}, "on_each_pair's_order": {"agree": 1, "disagree": 0}}, "all methods": {"on_each_member's_sign": {"agree": 0, "disagree": 2}, "on_each_pair's_order": {"agree": 0, "disagree": 1}}, "r²SCAN+rVV10 against rev-vdW-DF2": {"on_each_member's_sign": {"agree": 0, "disagree": 0, "too_close_to_tell": 2}, "on_each_pair's_order": {"agree": 1, "disagree": 0}, "mean_difference": 0.005, "mean_absolute_difference_as_percent_of_the_mean_size": null, "mean_absolute_difference_in_changes_between_members_as_percent_of_their_mean_size": 87.5}, "optB88-vdW against rev-vdW-DF2": {"on_each_member's_sign": {"agree": 0, "disagree": 0, "too_close_to_tell": 2}, "on_each_pair's_order": {"agree": 1, "disagree": 0}, "mean_difference": -0.04, "mean_absolute_difference_as_percent_of_the_mean_size": null, "mean_absolute_difference_in_changes_between_members_as_percent_of_their_mean_size": 25.0}, "RPBE against rev-vdW-DF2": {"on_each_member's_sign": {"agree": 0, "disagree": 0, "too_close_to_tell": 2}, "on_each_pair's_order": {"agree": 0, "disagree": 1}, "mean_difference": -0.035, "mean_absolute_difference_as_percent_of_the_mean_size": null, "mean_absolute_difference_in_changes_between_members_as_percent_of_their_mean_size": 462.5}}}, {"quantity": "the barrier, as the rise from the reactants to the highest of them, the top and the products, in eV", "methods_and_checks": ["Plane-wave PAW DFT. rev-vdW-DF2 made the structures and vibrations, from starts that learned potentials proposed, and r²SCAN+rVV10, optB88-vdW and RPBE are single points on those structures. optB88-vdW is close kin to rev-vdW-DF2, so their agreement shows little, and RPBE has no dispersion, so it binds large fragments too weakly. A star marks what is adsorbed. Each fragment is alone in its cell on a clean face, where a film that grows is crowded and rough. Energies are electronic, with no zero-point energy unless they say so. Against 15 barriers of small molecules on Ru, Rh, Ir and NiAl, derived from measurements (three are those of functionals that match molecular beams, one of them RPBE), the mean absolute error was 0.41 eV (46% of the mean size) in rev-vdW-DF2, 0.50 (55%) in r²SCAN+rVV10, 0.35 (39%) in optB88-vdW and 0.16 (18%) in RPBE. On average rev-vdW-DF2 put the 7 from the gas 0.56 eV (77%) too low, the 5 splittings on the surface 0.29 eV (31%) too low and the 3 recombinations 0.28 eV (22%) too high. In rev-vdW-DF2, 29 differences between them of over 0.2 eV (0.87 on average) were 58% off, and 86% had the right sign. So rev-vdW-DF2 missed our pass mark (0.2 eV and 25%, with differences under 50% off and 85% right in sign). RPBE met it. Trends between faces are barely tested. No measured case had a halogen, a precursor or a large ligand, or was on Mo or a silicide."], "members": [{"member": "NiAl(100)", "rev-vdW-DF2": 1.28, "r²SCAN+rVV10": 1.42, "optB88-vdW": 1.26, "RPBE": 1.33}, {"member": "Ru(10-15)", "rev-vdW-DF2": 0.75, "r²SCAN+rVV10": 0.85, "optB88-vdW": 0.73, "RPBE": 0.58}], "agreement": {"margin": 0.05, "all methods but RPBE": {"on_each_member's_sign": {"agree": 2, "disagree": 0}, "on_each_pair's_order": {"agree": 1, "disagree": 0}}, "all methods": {"on_each_member's_sign": {"agree": 2, "disagree": 0}, "on_each_pair's_order": {"agree": 1, "disagree": 0}}, "r²SCAN+rVV10 against rev-vdW-DF2": {"on_each_member's_sign": {"agree": 2, "disagree": 0}, "on_each_pair's_order": {"agree": 1, "disagree": 0}, "mean_difference": 0.12, "mean_absolute_difference_as_percent_of_the_mean_size": 11.8, "mean_absolute_difference_in_changes_between_members_as_percent_of_their_mean_size": 7.5}, "optB88-vdW against rev-vdW-DF2": {"on_each_member's_sign": {"agree": 2, "disagree": 0}, "on_each_pair's_order": {"agree": 1, "disagree": 0}, "mean_difference": -0.02, "mean_absolute_difference_as_percent_of_the_mean_size": 2.0, "mean_absolute_difference_in_changes_between_members_as_percent_of_their_mean_size": 0.0}, "RPBE against rev-vdW-DF2": {"on_each_member's_sign": {"agree": 2, "disagree": 0}, "on_each_pair's_order": {"agree": 1, "disagree": 0}, "mean_difference": -0.06, "mean_absolute_difference_as_percent_of_the_mean_size": 10.8, "mean_absolute_difference_in_changes_between_members_as_percent_of_their_mean_size": 41.5}}}]}